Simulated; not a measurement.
{"material": "monolayer phosphorene on Os(0001)", "family": "contacts to monolayer semiconductors", "design": {"channel": "phosphorene", "contact": "Os", "face": null}, "system": "monolayer phosphorene on Os(0001)", "channel": "phosphorene", "contact": "Os", "contact_structure": "hcp", "contact_face": "(0001)", "method": "One unstrained sheet on a slab of the contact, relaxed in r²SCAN+rVV10 by our DFT code, with 0.1 eV of Gaussian smearing, from a structure that the learned potential PET-MAD had chosen and relaxed. The free sheet's HSE06 band edges, with spin–orbit shifts from r²SCAN in VASP, are placed by the electrostatic potential at the sheet's innermost atoms. The values are the cells' weighted mean.", "check_against_measurements": {"summary": "Against published spectra of 18 monolayers on clean conductors (such as those of Bruix et al.), hole barriers were 0.20 eV off (root mean square, and 0.64 at worst), and the change from one channel to another 0.13 eV off, while three monolayer transistors' electron barriers (Xing et al. and Liu et al.) were 0.16 to 0.63 eV under the calculated ones. The change from one contact to another is much less sure: in those spectra it was 0.23 eV off, no better than predicting no change (0.20), and in devices, mostly of thicker flakes that were calculated as one sheet, it was 0.34 eV off against 0.42, a gain that rests on one laboratory's series, with only 5 of 14 large calculated changes measured at half their size or more. One more measured contact gave no result, as its relaxation didn't settle. A later comparison, with one spectrum each of MoSSe, WSSe, PtTe₂, phosphorene, arsenene and PbI₂ (such as that of Sakano et al.), was worse: their hole barriers were 0.38 eV off (0.73 for phosphorene), and a change of channel 0.41 eV, against 0.73 for predicting none. Beyond those, only the dichalcogenides of Mo and W, PtSe₂, InSe and GaSe were compared. The other properties, the metallic compounds and most of the other contacts weren't.", "properties": {"electron barrier": {"bar": "missed, with an error of 0.23 eV in a change of contact in spectra, against 0.20 for predicting no change, though it met the bar in devices and, over all the spectra, for a change of channel", "least_change_taken_as_resolved": "0.45 eV"}, "hole barrier": {"bar": "missed, with an error of 0.23 eV in a change of contact in spectra, against 0.20 for predicting no change, though it met the bar in devices and, over all the spectra, for a change of channel", "least_change_taken_as_resolved": "0.45 eV"}}, "failed": {"a barrier's change between two contacts, against spectra": "an error in a change of 0.23 eV, against a bar of 0.40 and 0.20 for predicting no change, though it beat that against devices"}}, "limits": "This is an ideal, clean and static contact to an undoped sheet, unlike a metal that is evaporated straight onto one. The free sheet's edges are moved rigidly, which leaves out the contact's screening of the gap and the mixing of their states. Barriers read from transistors can be far lower. Only pure Fe, Co and Ni have spin, and no charge density wave is looked for. The sheet can shift one thin slab's work function by up to about 0.3 eV.", "caution": "Some of these results are doubtful; see the notes after them.", "definitions": "The electron barrier is the sheet's conduction edge less the Fermi level, and the hole barrier the Fermi level less its valence edge. The spacing is between the two facing planes of atoms. The work of separation parts the two without letting either relax.", "free_sheet": {"structure": "black phosphorus", "lattice_A": [3.287, 4.587], "ionisation_energy_eV": 5.432, "electron_affinity_eV": 3.915}, "values": {"electron_barrier_eV": 0.427, "hole_barrier_eV": 1.09, "work_function_of_slab_underside_eV": 5.519, "vacuum_level_change_on_adding_sheet_eV": -1.248, "rigid_work_of_separation_J_per_m2": 3.403, "spacing_between_outer_planes_A": 2.021}, "cells": [{"contact_thickness": "5 planes", "contact_strains": [-0.0039, -0.0239], "area_A2": 75.37, "weight": 0.5, "values": {"electron_barrier_eV": 0.449, "hole_barrier_eV": 1.069, "work_function_of_slab_underside_eV": 5.515, "vacuum_level_change_on_adding_sheet_eV": -1.217, "rigid_work_of_separation_J_per_m2": 3.442, "spacing_between_outer_planes_A": 2.017}, "largest_force_eV_per_A": 0.037, "structure_from_learned_potential": {"cell_A": [[-6.573, 4.587, 0.0], [-3.287, -9.173, 0.0], [0.0, 0.0, 27.083]], "symbols": ["P", "P", "P", "P", "P", "P", "P", "P", "P", "P", "P", "P", "P", "P", "P", "P", "P", "P", "P", "P", "Os", "Os", "Os", "Os", "Os", "Os", "Os", "Os", "Os", "Os", "Os", "Os", "Os", "Os", "Os", "Os", "Os", "Os", "Os", "Os", "Os", "Os", "Os", "Os", "Os", "Os", "Os", "Os", "Os", "Os", "Os", "Os", "Os", "Os", "Os", "Os", "Os", "Os", "Os", "Os", "Os", "Os", "Os", "Os", "Os", "Os", "Os", "Os", "Os", "Os", "Os", "Os", "Os", "Os", "Os", "Os", "Os", "Os", "Os", "Os"], "positions_A": [[-13.984, -5.415, 19.668], [-12.28, -4.02, 19.879], [-12.25, -2.92, 17.927], [-14.104, -1.812, 17.924], [-14.034, -0.696, 19.876], [-12.323, 0.675, 19.573], [-12.499, 1.147, 17.386], [-13.894, 2.973, 17.988], [-10.614, -5.433, 19.561], [-9.111, -3.856, 19.623], [-8.846, -3.179, 17.466], [-10.821, -1.332, 17.606], [-10.714, -0.809, 19.775], [-9.107, 0.654, 20.083], [-8.971, 1.416, 18.016], [-10.384, 2.988, 17.59], [-7.439, -0.829, 20.058], [-5.803, 0.604, 19.729], [-5.613, 1.118, 17.569], [-7.509, 3.286, 17.365], [0.019, 0.015, 15.707], [-2.222, 1.497, 15.566], [-2.513, -1.126, 15.698], [-2.705, -3.834, 15.639], [-3.06, -6.514, 15.662], [-4.357, 3.063, 15.571], [-4.665, 0.36, 15.594], [-4.922, -2.271, 15.674], [-5.209, -4.993, 15.722], [-6.821, 1.858, 15.683], [-7.15, -0.786, 15.657], [-7.431, -3.481, 15.632], [-0.913, -1.274, 13.491], [-3.104, 0.255, 13.491], [-3.378, -2.421, 13.491], [-3.652, -5.096, 13.491], [-3.926, -7.772, 13.491], [-5.295, 1.784, 13.491], [-5.569, -0.892, 13.491], [-5.843, -3.567, 13.491], [-6.117, -6.243, 13.491], [-7.76, 0.637, 13.491], [-8.034, -2.038, 13.491], [-8.308, -4.714, 13.491], [0.0, 0.0, 11.304], [-2.191, 1.529, 11.304], [-2.465, -1.147, 11.304], [-2.739, -3.822, 11.304], [-3.013, -6.498, 11.304], [-4.382, 3.058, 11.304], [-4.656, 0.382, 11.304], [-4.93, -2.293, 11.304], [-5.204, -4.969, 11.304], [-6.847, 1.911, 11.304], [-7.121, -0.764, 11.304], [-7.395, -3.44, 11.304], [-0.913, -1.274, 9.105], [-3.104, 0.255, 9.105], [-3.378, -2.421, 9.105], [-3.652, -5.096, 9.105], [-3.926, -7.772, 9.105], [-5.295, 1.784, 9.105], [-5.569, -0.892, 9.105], [-5.843, -3.567, 9.105], [-6.117, -6.243, 9.105], [-7.76, 0.637, 9.105], [-8.034, -2.038, 9.105], [-8.308, -4.714, 9.105], [0.0, 0.0, 7.0], [-2.191, 1.529, 7.0], [-2.465, -1.147, 7.0], [-2.739, -3.822, 7.0], [-3.013, -6.498, 7.0], [-4.382, 3.058, 7.0], [-4.656, 0.382, 7.0], [-4.93, -2.293, 7.0], [-5.204, -4.969, 7.0], [-6.847, 1.911, 7.0], [-7.121, -0.764, 7.0], [-7.395, -3.44, 7.0]]}, "structure_after_dft": {"cell_A": [[-6.573, 4.587, 0.0], [-3.287, -9.173, 0.0], [0.0, 0.0, 27.083]], "symbols": ["P", "P", "P", "P", "P", "P", "P", "P", "P", "P", "P", "P", "P", "P", "P", "P", "P", "P", "P", "P", "Os", "Os", "Os", "Os", "Os", "Os", "Os", "Os", "Os", "Os", "Os", "Os", "Os", "Os", "Os", "Os", "Os", "Os", "Os", "Os", "Os", "Os", "Os", "Os", "Os", "Os", "Os", "Os", "Os", "Os", "Os", "Os", "Os", "Os", "Os", "Os", "Os", "Os", "Os", "Os", "Os", "Os", "Os", "Os", "Os", "Os", "Os", "Os", "Os", "Os", "Os", "Os", "Os", "Os", "Os", "Os", "Os", "Os", "Os", "Os"], "positions_A": [[-14.0, -5.415, 19.664], [-12.288, -4.002, 19.852], [-12.248, -2.92, 17.916], [-14.067, -1.787, 17.904], [-14.004, -0.683, 19.838], [-12.302, 0.722, 19.589], [-12.526, 1.192, 17.388], [-13.934, 2.919, 17.898], [-10.611, -5.423, 19.639], [-9.117, -3.856, 19.697], [-8.883, -3.214, 17.486], [-10.827, -1.331, 17.58], [-10.677, -0.757, 19.735], [-9.06, 0.698, 19.99], [-8.97, 1.51, 17.913], [-10.404, 3.079, 17.546], [-7.442, -0.816, 19.978], [-5.803, 0.618, 19.721], [-5.587, 1.176, 17.556], [-7.526, 3.254, 17.385], [0.015, 0.01, 15.731], [-2.226, 1.506, 15.557], [-2.514, -1.142, 15.645], [-2.709, -3.832, 15.64], [-3.051, -6.514, 15.657], [-4.359, 3.046, 15.565], [-4.665, 0.367, 15.596], [-4.92, -2.267, 15.668], [-5.204, -4.985, 15.7], [-6.82, 1.853, 15.674], [-7.152, -0.793, 15.644], [-7.445, -3.46, 15.608], [-0.913, -1.274, 13.487], [-3.104, 0.255, 13.487], [-3.378, -2.421, 13.487], [-3.652, -5.096, 13.487], [-3.926, -7.772, 13.487], [-5.295, 1.784, 13.487], [-5.569, -0.892, 13.487], [-5.843, -3.567, 13.487], [-6.117, -6.243, 13.487], [-7.76, 0.637, 13.487], [-8.034, -2.038, 13.487], [-8.308, -4.714, 13.487], [0.0, 0.0, 11.305], [-2.191, 1.529, 11.305], [-2.465, -1.147, 11.305], [-2.739, -3.822, 11.305], [-3.013, -6.498, 11.305], [-4.382, 3.058, 11.305], [-4.656, 0.382, 11.305], [-4.93, -2.293, 11.305], [-5.204, -4.969, 11.305], [-6.847, 1.911, 11.305], [-7.121, -0.764, 11.305], [-7.395, -3.44, 11.305], [-0.913, -1.274, 9.127], [-3.104, 0.255, 9.127], [-3.378, -2.421, 9.127], [-3.652, -5.096, 9.127], [-3.926, -7.772, 9.127], [-5.295, 1.784, 9.127], [-5.569, -0.892, 9.127], [-5.843, -3.567, 9.127], [-6.117, -6.243, 9.127], [-7.76, 0.637, 9.127], [-8.034, -2.038, 9.127], [-8.308, -4.714, 9.127], [0.0, 0.0, 7.035], [-2.191, 1.529, 7.035], [-2.465, -1.147, 7.035], [-2.739, -3.822, 7.035], [-3.013, -6.498, 7.035], [-4.382, 3.058, 7.035], [-4.656, 0.382, 7.035], [-4.93, -2.293, 7.035], [-5.204, -4.969, 7.035], [-6.847, 1.911, 7.035], [-7.121, -0.764, 7.035], [-7.395, -3.44, 7.035]]}}, {"contact_thickness": "6 planes", "contact_strains": [-0.0039, -0.0239], "area_A2": 75.37, "weight": 0.5, "values": {"electron_barrier_eV": 0.405, "hole_barrier_eV": 1.112, "work_function_of_slab_underside_eV": 5.523, "vacuum_level_change_on_adding_sheet_eV": -1.279, "rigid_work_of_separation_J_per_m2": 3.364, "spacing_between_outer_planes_A": 2.025}, "largest_force_eV_per_A": 0.019, "structure_from_learned_potential": {"cell_A": [[-6.573, 4.587, 0.0], [-3.287, -9.173, 0.0], [0.0, 0.0, 29.264]], "symbols": ["P", "P", "P", "P", "P", "P", "P", "P", "P", "P", "P", "P", "P", "P", "P", "P", "P", "P", "P", "P", "Os", "Os", "Os", "Os", "Os", "Os", "Os", "Os", "Os", "Os", "Os", "Os", "Os", "Os", "Os", "Os", "Os", "Os", "Os", "Os", "Os", "Os", "Os", "Os", "Os", "Os", "Os", "Os", "Os", "Os", "Os", "Os", "Os", "Os", "Os", "Os", "Os", "Os", "Os", "Os", "Os", "Os", "Os", "Os", "Os", "Os", "Os", "Os", "Os", "Os", "Os", "Os", "Os", "Os", "Os", "Os", "Os", "Os", "Os", "Os", "Os", "Os", "Os", "Os", "Os", "Os", "Os", "Os", "Os", "Os", "Os", "Os"], "positions_A": [[-13.983, -5.415, 21.848], [-12.28, -4.02, 22.06], [-12.25, -2.921, 20.107], [-14.104, -1.812, 20.105], [-14.033, -0.696, 22.057], [-12.323, 0.675, 21.753], [-12.499, 1.147, 19.566], [-13.893, 2.973, 20.17], [-10.613, -5.434, 21.742], [-9.11, -3.856, 21.803], [-8.845, -3.179, 19.647], [-10.821, -1.332, 19.786], [-10.714, -0.81, 21.955], [-9.108, 0.653, 22.264], [-8.97, 1.415, 20.197], [-10.383, 2.987, 19.771], [-7.439, -0.829, 22.239], [-5.803, 0.604, 21.909], [-5.613, 1.117, 19.749], [-7.508, 3.286, 19.545], [0.019, 0.015, 17.887], [-2.222, 1.497, 17.747], [-2.513, -1.126, 17.879], [-2.705, -3.834, 17.82], [-3.06, -6.514, 17.843], [-4.356, 3.062, 17.752], [-4.665, 0.36, 17.774], [-4.922, -2.271, 17.855], [-5.209, -4.993, 17.902], [-6.821, 1.858, 17.863], [-7.15, -0.787, 17.838], [-7.431, -3.48, 17.813], [-0.913, -1.274, 15.672], [-3.104, 0.255, 15.672], [-3.378, -2.421, 15.672], [-3.652, -5.096, 15.672], [-3.926, -7.772, 15.672], [-5.295, 1.784, 15.672], [-5.569, -0.892, 15.672], [-5.843, -3.567, 15.672], [-6.117, -6.243, 15.672], [-7.76, 0.637, 15.672], [-8.034, -2.038, 15.672], [-8.308, -4.714, 15.672], [0.0, 0.0, 13.482], [-2.191, 1.529, 13.482], [-2.465, -1.147, 13.482], [-2.739, -3.822, 13.482], [-3.013, -6.498, 13.482], [-4.382, 3.058, 13.482], [-4.656, 0.382, 13.482], [-4.93, -2.293, 13.482], [-5.204, -4.969, 13.482], [-6.847, 1.911, 13.482], [-7.121, -0.764, 13.482], [-7.395, -3.44, 13.482], [-0.913, -1.274, 11.306], [-3.104, 0.255, 11.306], [-3.378, -2.421, 11.306], [-3.652, -5.096, 11.306], [-3.926, -7.772, 11.306], [-5.295, 1.784, 11.306], [-5.569, -0.892, 11.306], [-5.843, -3.567, 11.306], [-6.117, -6.243, 11.306], [-7.76, 0.637, 11.306], [-8.034, -2.038, 11.306], [-8.308, -4.714, 11.306], [0.0, 0.0, 9.105], [-2.191, 1.529, 9.105], [-2.465, -1.147, 9.105], [-2.739, -3.822, 9.105], [-3.013, -6.498, 9.105], [-4.382, 3.058, 9.105], [-4.656, 0.382, 9.105], [-4.93, -2.293, 9.105], [-5.204, -4.969, 9.105], [-6.847, 1.911, 9.105], [-7.121, -0.764, 9.105], [-7.395, -3.44, 9.105], [-0.913, -1.274, 7.0], [-3.104, 0.255, 7.0], [-3.378, -2.421, 7.0], [-3.652, -5.096, 7.0], [-3.926, -7.772, 7.0], [-5.295, 1.784, 7.0], [-5.569, -0.892, 7.0], [-5.843, -3.567, 7.0], [-6.117, -6.243, 7.0], [-7.76, 0.637, 7.0], [-8.034, -2.038, 7.0], [-8.308, -4.714, 7.0]]}, "structure_after_dft": {"cell_A": [[-6.573, 4.587, 0.0], [-3.287, -9.173, 0.0], [0.0, 0.0, 29.264]], "symbols": ["P", "P", "P", "P", "P", "P", "P", "P", "P", "P", "P", "P", "P", "P", "P", "P", "P", "P", "P", "P", "Os", "Os", "Os", "Os", "Os", "Os", "Os", "Os", "Os", "Os", "Os", "Os", "Os", "Os", "Os", "Os", "Os", "Os", "Os", "Os", "Os", "Os", "Os", "Os", "Os", "Os", "Os", "Os", "Os", "Os", "Os", "Os", "Os", "Os", "Os", "Os", "Os", "Os", "Os", "Os", "Os", "Os", "Os", "Os", "Os", "Os", "Os", "Os", "Os", "Os", "Os", "Os", "Os", "Os", "Os", "Os", "Os", "Os", "Os", "Os", "Os", "Os", "Os", "Os", "Os", "Os", "Os", "Os", "Os", "Os", "Os", "Os"], "positions_A": [[-14.013, -5.429, 21.842], [-12.301, -4.01, 22.027], [-12.26, -2.928, 20.091], [-14.079, -1.795, 20.081], [-14.018, -0.689, 22.01], [-12.314, 0.718, 21.769], [-12.528, 1.202, 19.573], [-13.937, 2.924, 20.079], [-10.624, -5.428, 21.79], [-9.129, -3.858, 21.858], [-8.886, -3.206, 19.658], [-10.837, -1.349, 19.766], [-10.704, -0.775, 21.922], [-9.083, 0.678, 22.173], [-8.963, 1.492, 20.107], [-10.397, 3.051, 19.735], [-7.448, -0.824, 22.162], [-5.811, 0.612, 21.896], [-5.596, 1.166, 19.731], [-7.523, 3.272, 19.544], [0.018, 0.014, 17.891], [-2.225, 1.509, 17.728], [-2.518, -1.138, 17.82], [-2.71, -3.828, 17.809], [-3.054, -6.512, 17.822], [-4.359, 3.055, 17.741], [-4.67, 0.367, 17.762], [-4.914, -2.264, 17.844], [-5.198, -4.982, 17.876], [-6.82, 1.852, 17.842], [-7.145, -0.785, 17.824], [-7.445, -3.463, 17.783], [-0.913, -1.274, 15.659], [-3.104, 0.255, 15.659], [-3.378, -2.421, 15.659], [-3.652, -5.096, 15.659], [-3.926, -7.772, 15.659], [-5.295, 1.784, 15.659], [-5.569, -0.892, 15.659], [-5.843, -3.567, 15.659], [-6.117, -6.243, 15.659], [-7.76, 0.637, 15.659], [-8.034, -2.038, 15.659], [-8.308, -4.714, 15.659], [0.0, 0.0, 13.5], [-2.191, 1.529, 13.5], [-2.465, -1.147, 13.5], [-2.739, -3.822, 13.5], [-3.013, -6.498, 13.5], [-4.382, 3.058, 13.5], [-4.656, 0.382, 13.5], [-4.93, -2.293, 13.5], [-5.204, -4.969, 13.5], [-6.847, 1.911, 13.5], [-7.121, -0.764, 13.5], [-7.395, -3.44, 13.5], [-0.913, -1.274, 11.3], [-3.104, 0.255, 11.3], [-3.378, -2.421, 11.3], [-3.652, -5.096, 11.3], [-3.926, -7.772, 11.3], [-5.295, 1.784, 11.3], [-5.569, -0.892, 11.3], [-5.843, -3.567, 11.3], [-6.117, -6.243, 11.3], [-7.76, 0.637, 11.3], [-8.034, -2.038, 11.3], [-8.308, -4.714, 11.3], [0.0, 0.0, 9.136], [-2.191, 1.529, 9.136], [-2.465, -1.147, 9.136], [-2.739, -3.822, 9.136], [-3.013, -6.498, 9.136], [-4.382, 3.058, 9.136], [-4.656, 0.382, 9.136], [-4.93, -2.293, 9.136], [-5.204, -4.969, 9.136], [-6.847, 1.911, 9.136], [-7.121, -0.764, 9.136], [-7.395, -3.44, 9.136], [-0.913, -1.274, 7.04], [-3.104, 0.255, 7.04], [-3.378, -2.421, 7.04], [-3.652, -5.096, 7.04], [-3.926, -7.772, 7.04], [-5.295, 1.784, 7.04], [-5.569, -0.892, 7.04], [-5.843, -3.567, 7.04], [-6.117, -6.243, 7.04], [-7.76, 0.637, 7.04], [-8.034, -2.038, 7.04], [-8.308, -4.714, 7.04]]}}], "notes_on_the_results": {"notes": ["in the first cell, the atoms of the sheet's lowest plane differ in height by 0.5 Å, so the barriers are means over unlike places", "in the second cell, the atoms of the sheet's lowest plane differ in height by 0.6 Å, so the barriers are means over unlike places", "a bond in the sheet has changed by over 10%, so the barriers only say where the free sheet's edges would lie"]}, "run_times": ["starting structure from the learned potential PET-MAD, 2 runs (80 to 92 atoms): 92 to 99 s each on 16 vCPUs (AMD EPYC).", "r²SCAN+rVV10 relaxation in our DFT code, 2 runs (80 to 92 atoms): 326 to 387 s each on 16 vCPUs (AMD EPYC).", "r²SCAN+rVV10 single point in our DFT code, 2 runs (80 to 92 atoms): 111 to 166 s each on 60 vCPUs (AMD EPYC).", "r²SCAN+rVV10 single points on the whole and its two parts in our DFT code, 2 runs (80 to 92 atoms): 245 to 392 s each on 16 vCPUs (Intel Xeon)."]}